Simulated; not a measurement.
{"formula": "CaAu3Al7", "space_group": "R-3c", "property": "surface energy and work function", "of": {"face": "(1 0 -1 1)", "terminations": ["Al, with AuAl at 0.64 Å beneath it as cut", "Al, with AuAl at 0.68 Å beneath it as cut"]}, "method": {"name": "r²SCAN on a slab", "program": "dft", "known_error": "In our r²SCAN tests, work functions were 0.2 eV too low on average and up to 0.7 (37 faces of 16 crystals), and five elements' mean surface energies within 21% of measurement; compounds' are untested."}, "notes": ["The surface stress is rough: in our test on one face of a metal, it went from 0.8 to 1.9 N/m with the mesh and the thickness.", "The cut isn't flat, but goes round some atoms.", "The cut breaks 15.0 Al–Al (2.79 to 2.92 Å), 11.7 Au–Al (2.60 to 2.66 Å), 10.0 Ca–Al (3.34 to 3.36 Å) and 5.0 Ca–Au (3.24 Å) bonds per nm², for the two new faces together.", "The slab's two sides differ, so its energy and stress are their means, and any pair of numbers is in the order of the terminations.", "The slab is bare and stoichiometric. A learned potential (PET-OMat) chose its cut and starting positions, from which r²SCAN relaxed it, with its middle held. A reconstruction may have been missed, and no other thickness was tried.", "The values leave out spin–orbit coupling."], "caution": "Some of these results are doubtful; see the notes after them.", "values": {"mean_surface_energy_J_per_m2": 1.21, "work_function_eV": [4.02, 4.24], "mean_tensile_surface_stress_averaged_over_directions_N_per_m": 0.2, "outer_atoms_move_out_from_slab_middle_A": [{"Al": -0.88}, {"Al": -0.27}]}, "structure": {"cell": {"a": 8.05, "c": 21.233}, "sites": [["Ca", "6b", 0, 0, 0], ["Au", "18e", 0.3254, 0, 0.25], ["Al", "6a", 0, 0, 0.25], ["Al", "36f", 0.0098, 0.2048, 0.1377]], "relaxed_in": "r²SCAN", "starting_structure": "a calculated one from the Materials Cloud three-dimensional crystals database, as copied in the data set Massive Atomic Diversity", "slab": {"atoms": 44, "thickness_A": 13.2, "surface_cell": {"a": 8.05, "b": 8.47, "gamma": 118.4}}}, "ground_state": {"method": "r²SCAN", "program": "dft", "energy_above_hull_meV_per_atom": 13, "magnetic_order": "none"}, "notes_on_the_results": {"notes": ["Relaxing forms new Au–Al bonds of 2.75 Å in place of severed ones.", "It moves Al atoms by up to 1.1 Å, so the values are of a face that has rearranged, and may no longer end as it was cut.", "Another cut of this face gives 1.22 J/m², as the mean of its two sides.", "Another cut of this face gives 1.26 J/m²."]}, "run_times": {"this_property": ["The learned potential PET-OMat, first guess at the structure, which DFT may not use (22 atoms): 9 s on 4 vCPUs (AMD EPYC).", "The learned potential PET-OMat, screening and relaxations of candidate slabs, 3 runs (at most 112 atoms): from 2.0 min (1 face) to 6.0 min (14 faces) on 16 vCPUs (AMD EPYC), summing to 10 min.", "r²SCAN relaxation in a fixed cell, 7 runs (cell with vacuum): from 39 s (44 atoms, 25 k-points, 5 steps) to 2.5 min (66 atoms, 15 k-points, 6 steps) on 16 vCPUs (AMD EPYC), summing to 14 min.", "r²SCAN single point, 12 runs: from 34 s (22 atoms, 490 k-points) to 2.4 min (66 atoms, 28 k-points, cell with vacuum) on 16 vCPUs (AMD EPYC), summing to 20 min.", "Together these used 12 vCPU-hours.", "These runs were for 7 cuts of its faces together."]}}